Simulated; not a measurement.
{"formula": "GaAm2SbO7", "space_group": "Imma", "property": "band gap", "method": {"name": "HSE06, without phonons or spin–orbit coupling", "program": "our DFT code", "known_error": "We have no test on such magnets, and in our tests on four magnetic dioxides of actinides HSE06 missed the measured gap by 0.3 eV on average."}, "notes": ["With americium this gap may depend on the code: in our one test, of its diiodide, VASP's was 0.4 eV narrower than our DFT code's.", "HSE06 with spin–orbit coupling isn't set up here for magnets.", "Spin–orbit coupling, which is left out, splits a partly filled f shell, and may change this gap markedly.", "The remaining notes are on the crystal's structure and ground state.", "Nearly all the compounds of Am from which the hull is built are copies of like elements' compounds, so a missing competing phase is likelier than usual.", "A partly filled 5f shell has several states in r²SCAN, and a calculation can end in one that is up to 0.1 eV per atom above the lowest, with another gap and another ranking of the magnetic orders. In our tests against measurement, r²SCAN bound trivalent americium too weakly, by about 0.8 eV for each Am atom, and tetravalent by 0.4. So it can make americium divalent where it really isn't.", "The ground state's moments on americium are the spins alone, without the orbital moments that spin–orbit coupling brings. In trivalent americium, the usual kind, the orbital moment cancels the spin, so americium may really have no moment.", "r²SCAN puts the filled 5f levels of americium too high and the empty ones too low, so the real gap may be much wider than r²SCAN's, as it was by 1.5 to 2 eV in our tests of three dioxides.", "The ground state's two gaps alone don't show whether spin–orbit coupling has inverted the bands.", "r²SCAN can choose the wrong magnetic order, or give one to a crystal that really has none."], "structure": {"cell": {"a": 7.273, "b": 7.407, "c": 10.357}, "sites": [["Ga", "4c", 0.25, 0.25, 0.25], ["Am", "4a", 0, 0, 0], ["Am", "4d", 0.25, 0.25, 0.75], ["Sb", "4b", 0, 0, 0.5], ["O", "4e", 0, 0.25, 0.169], ["O", "4e", 0, 0.25, 0.5765], ["O", "4e", 0, 0.25, 0.8739], ["O", "16j", 0.201, 0.0435, 0.3751]], "relaxed_in": "r²SCAN", "starting_structure": "a guess, made by putting other elements into another crystal's structure, with its cell estimated from like compounds, by learned potentials and a fit to DFT's volumes"}, "values": {"band_gap_eV": 2.21, "gap_type": "direct", "valence_top_at": "Γ", "conduction_bottom_at": "Γ", "least_direct_gap_eV": 2.21, "band_gap_with_spin_orbit_eV": null}, "ground_state": {"method": "r²SCAN", "program": "our DFT code", "energy_above_hull_meV_per_atom": 0, "band_gap_eV": 0.26, "band_gap_with_spin_orbit_eV": 0.21, "magnetic_order": "ferromagnetic"}, "notes_on_the_results": {"notes": ["Both edges belong to the majority spin."]}, "run_times": {"this_property": ["Our DFT code, HSE06 single point with band energies, 2 runs (22 atoms, 3×3×3 k-mesh, bands at 6 k-points, spin-polarised): 8.4 to 9.0 min each on 16 vCPUs (Intel Xeon).", "Our DFT code, PBEsol+U single point, 2 runs (22 atoms, 2×2×2 k-mesh, spin-polarised): 22 to 34 s each on 4 vCPUs (Intel Xeon).", "Our DFT code, PBEsol+U search for the lowest filling of the orbitals (22 atoms, 2×2×2 k-mesh, spin-polarised, light settings): 29 s on 4 vCPUs (Intel Xeon).", "Together these used 4.7 vCPU-hours."]}}